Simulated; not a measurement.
{"formula": "Ba2CoPaO6", "space_group": "Fm-3m", "property": "refractive index and optical absorption", "method": {"name": "r²SCAN+U by independent particles, moved to HSE06's gap, without excitons, local fields, phonons or spin–orbit coupling", "program": "dft", "known_error": "In our test on pyrite, in which so large a shift was set by d levels, this method put the edge of absorption over 1 eV too high."}, "notes": ["The onsets share the error of HSE06's gap. In our three tests on gaps that end in an empty f level, HSE06 without spin–orbit coupling lay 0 to 1.1 eV above the measured optical gap.", "The remaining notes are on the crystal's structure and ground state.", "Few compounds of Pa have been made, so a missing competing phase is likelier than usual.", "In a compound of low-spin Fe, Co or Ni without moments, the gap in r²SCAN+U can be too wide as well as too narrow."], "caution": "Some of these results are doubtful; see the notes after them.", "values": {"refractive_index_at_long_wavelengths": 2.2, "electronic_permittivity": 4.84, "refractive_index_at_589_nm": 2.27, "abbe_number": 23, "onset_of_direct_absorption_at_1_per_μm_eV": 4.46, "onset_above_band_gap_eV": 0.06, "onset_of_direct_absorption_at_10_per_μm_eV": 4.56, "direct_absorption_at_589_nm_per_μm": 0, "efficiency_of_an_ideal_solar_cell_0.5_μm_thick_by_direct_absorption_percent": 0.0}, "structure": {"cell": {"a": 8.245}, "sites": [["Ba", "8c", 0.25, 0.25, 0.25], ["Co", "4a", 0, 0, 0], ["Pa", "4b", 0.5, 0.5, 0.5], ["O", "24e", 0.2375, 0, 0]], "relaxed_in": "r²SCAN+U (U = 2.3 eV on Co)", "starting_structure": "a calculated one from the Alexandria database"}, "ground_state": {"method": "r²SCAN+U", "program": "dft", "energy_above_hull_meV_per_atom": 0, "magnetic_order": "none"}, "notes_on_the_results": {"notes": ["The shift to HSE06's gap, of 1.36 eV, is probably set by d or f levels. It would then be false for the other transitions, and this spectrum far from the real one.", "Every transition is moved up by 1.36 eV, which makes the least direct gap 4.40 eV, as in HSE06. That is also its band gap.", "The transition across r²SCAN+U's least direct gap, at X, is forbidden or nearly so: its Kane energy 2|p|²/m is under 0.01 eV. The first transition at that point whose mean Kane energy is 1 eV or more lies 0.46 eV higher.", "Up to 11 eV, the mean ε₂, smoothed by 0.1 eV, has peaks of 7.8 at 4.8 eV, 5.4 at 6.0 eV, 5.1 at 8.2 eV and 6.3 at 9.9 eV.", "If p, d or f levels of Pa form a band edge, spin–orbit coupling mixes them, which can brighten a weak or forbidden transition, though not one that parity forbids. r²SCAN+U misplaces the f levels of Pa, so the transitions from or to them are unreliable.", "If this gap lies between the filled and the empty d levels of Co, HSE06 may overstate it, since in pyrite it sets such levels over 1 eV farther apart than GW does (Zhang and Jiang, 2021, Front. Chem. 9, 747972). The onsets would then be too high, and the index too low."]}, "run_times": {"this_property": ["HSE06 single point (10 atoms, 4×4×4 k-mesh): 19 s on 16 vCPUs (Intel Xeon).", "r²SCAN+U single point with independent-particle optics, 2 runs (10 atoms, 7×7×7 k-mesh): 20 s (1 k-point for the optics, 44 empty bands) and 3.1 min (58 empty bands, k·p interpolation between the k-points) on 4 vCPUs (Intel Xeon).", "Together these used 19 vCPU-minutes."]}}